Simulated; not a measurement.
{"formula": "Cs2TcCl6", "space_group": "Fm-3m", "property": "Bader charges", "method": {"name": "r²SCAN+rVV10, with Bader's analysis of the density", "program": "our DFT code", "known_error": "In our tests on over 100 crystals, our DFT code's and VASP's mean charges of an element differed by 0.01 e in the median, and by about 0.3 e at most, in perchlorates, where our DFT code's match a calculation with all the electrons."}, "notes": ["A Bader charge is not an oxidation state: in a salt it's usually smaller, and in an alloy it also counts how the atoms share the space.", "Our own script averages the atoms' charges, and gives any maximum of the density on a bond between two like atoms of a non-metal or metalloid to those atoms.", "The remaining notes are on the crystal's structure and ground state.", "Without a U, the gap in r²SCAN+rVV10 of a compound with moments on an open d shell can be several times too narrow.", "r²SCAN+rVV10 can choose the wrong magnetic order, or give one to a crystal that really has none."], "structure": {"cell": {"a": 10.16}, "sites": [["Cs", "8c", 0.25, 0.25, 0.25], ["Tc", "4a", 0, 0, 0], ["Cl", "24e", 0.2331, 0, 0]], "relaxed_in": "r²SCAN+rVV10", "starting_structure": "a calculated one from the Materials Project"}, "values": {"mean_charges_e": {"Cs": 0.88, "Tc": 1.72, "Cl": -0.58}, "mean_basin_volumes_Å3": {"Cs": 34.9, "Tc": 12.3, "Cl": 29.8}}, "ground_state": {"method": "r²SCAN+rVV10", "program": "our DFT code", "energy_above_hull_meV_per_atom": 0, "magnetic_order": "antiferromagnetic"}, "run_times": {"this_property": ["Our DFT code, r²SCAN+rVV10 single point with Bader charges (18 atoms, 108 k-points, spin-polarised): 29 s on 16 vCPUs (Intel Xeon)."]}}